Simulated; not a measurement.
{"formula": "V7Ru", "space_group": "Im-3m", "property": "optical response and colour of a metal", "method": {"name": "r²SCAN", "program": "dft", "known_error": "In our tests on 21 metals, its reflectance near 633 nm missed the measured one by 4 percentage points in the median, but by 19 to 28 in copper, TiN and AuAl₂, and in an earlier test by 38 in VN."}, "notes": ["The spectrum is that of independent particles, without local fields or spin–orbit coupling. The free electrons' damping isn't calculated, but taken as 0.1 eV. The transitions between bands are smeared by 0.1 eV, and their lifetimes, which would smooth peaks and dips, are left out.", "A reflectance is a flat surface's at normal incidence, and the colour is that of its mirror reflection in daylight. They and ε are means over polarisations. The film is free-standing and has that mean ε, and the sunlight is AM1.5G. The sphere is far smaller than the wavelength, and a value for a range is a mean over photon energy. The dip is the lowest clear local minimum from 390 to 750 nm, and its place is only rough.", "These are the figures of the magnetic order that is given, and can change much with that order. The plasma energy and colour can be far off if the moments are false.", "The lowest plasmon is taken as the first energy at which ε₁ rises through zero with an ε₂ under 2, or under 5 if that zero is sharp. The strongest peak of energy loss can lie far higher. Over 8 eV ε₁ often grazes zero, so the plasmon can be many eV wide, and another zero could have counted. Its energy hasn't been tested against measurement."], "caution": "The crystal's structure or ground state is in some doubt; see the notes after the results.", "structure": {"cell": {"a": 5.952}, "sites": [["V", "6b", 0, 0.5, 0.5], ["V", "8c", 0.25, 0.25, 0.25], ["Ru", "2a", 0, 0, 0]], "relaxed_in": "r²SCAN", "starting_structure": "a calculated one, made by putting other elements into a structure from the Materials Project or the Crystallography Open Database and relaxing it with the learned potential PET-OMat"}, "values": {"unscreened_plasma_energy_of_free_electrons_eV": 6.03, "lowest_plasmon_eV": 10.65, "interband_onset_eV": null, "reflectance_percent": {"450 nm": 55, "550 nm": 58, "633 nm": 59, "650 nm": 59}, "permittivity_at_633_nm": {"ε1": 1.6, "ε2": 30}, "dip_in_reflectance": {"wavelength_nm": 440, "reflectance_percent": 54}, "interband_ε2": {"0.5 eV": 70, "0.75 eV": 39, "1 eV": 29, "1.25 eV": 25, "1.5 eV": 29, "2 eV": 30, "3 eV": 27, "5 eV": 10}, "colour_CIELAB": {"L*": 81, "a*": 0, "b*": 3, "C*": 3}, "sunlight_absorbed_by_an_opaque_piece_percent": 35, "daylight_through_a_10_nm_film_percent": 15, "absorption_of_a_small_sphere_in_water_um2_per_um3": {"400 to 700 nm": 9.6, "700 to 1350 nm": 4.5}, "mean_interband_ε2_from_800_to_2500_nm": 34}, "ground_state": {"method": "r²SCAN", "program": "dft", "energy_above_hull_meV_per_atom": 15, "magnetic_order": "ferromagnetic", "kind_of_order_is_decided_in_this_method": false}, "notes_on_the_results": {"notes": ["The mean ε₁ first rises through zero at 1.69 eV, but with an ε₂ of 29 that is too damped to count as a plasmon. The lowest zero that is sharp, or has little loss, is the plasmon at 10.65 eV.", "Up to 8 eV, the mean ε₂ of the transitions between bands has local peaks of 30 at 3.5 eV and 5.4 at 7.4 eV. It is already over 1 at 0.3 eV, the lowest energy that is looked at, so no onset is given. A clear window, in which it stays under 1 just above the plasmon, is looked for only where the plasmon lies under 5 eV.", "The absorption of a small sphere of it in water has no strong, clear peak between 0.5 and 5 eV, but rises to 43 μm² per μm³ by 5 eV. The sphere's plasmon needs ε₁ near −3.5 and a small ε₂.", "The remaining notes are on the crystal's structure and ground state.", "The crystal lies 15 meV per atom above another structure of this formula, one from Alexandria in space group I4/mmm.", "The magnetic order is undecided, since the lowest states are too close to rank with confidence. DFT often gives a metal weak moments that the real one lacks, so this one's may not be real."]}, "run_times": {"this_property": ["r²SCAN single point with independent-particle optics (8 atoms, 10×10×10 k-mesh, 74 empty bands, spin-polarised): 6.9 min on 4 vCPUs (AMD EPYC)."]}}